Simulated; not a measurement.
{"formula": "SnSe", "space_group": "I4mm", "property": "spontaneous polarisation and its reversal", "method": {"name": "r²SCAN+rVV10, with a search for a non-polar structure from which the Berry phase could be followed, at 0 K", "program": "The DFT code, with our own scripts for that search", "known_error": "In our tests on eight crystals a second program repeated the reference's energy within about 4 meV per atom, but those references all had sound paths to their crystals, and lay less than 200 meV per atom above them."}, "notes": ["The reference was relaxed with its symmetry held, and is given with its own axes, origin and order of sites.", "References were sought only in the crystal's primitive cell. An antipolar order that needs a larger cell wasn't tried, and could lie far lower, even below the crystal.", "The values leave out spin–orbit coupling.", "The remaining notes are on the crystal's structure and ground state.", "With spin–orbit coupling a gap in r²SCAN+rVV10 is usually too narrow, so it needn't be nearer the real one than the gap without."], "caution": "The crystal's structure or ground state is in some doubt; see the notes after the results.", "structure": {"cell": {"a": 4.234, "c": 6.007}, "sites": [["Sn", "2a", 0, 0, 0], ["Se", "2a", 0, 0, 0.4782]], "relaxed_in": "r²SCAN+rVV10", "starting_structure": "a calculated one from the Open Quantum Materials Database"}, "values": {"spontaneous_polarisation_μC_per_cm2": null, "switching_barrier_upper_bound_meV_per_atom": null, "polar_well_depth_upper_bound_meV_per_atom": 0.4, "ideal_switching_field_upper_bound_MV_per_cm": null, "reference_energy_above_the_crystal_meV_per_atom": 0.4, "reference_structure": {"space_group": "Fm-3m", "cell": {"a": 5.983}, "sites": [["Sn", "4a", 0, 0, 0], ["Se", "4b", 0.5, 0.5, 0.5]]}}, "ground_state": {"method": "r²SCAN+rVV10", "program": "dft", "energy_above_hull_meV_per_atom": 40, "magnetic_order": "none"}, "notes_on_the_results": {"notes": ["No polarisation or barrier is given. The reference is a non-polar structure halfway to the reversed crystal, but it has no gap, or one under 0.15 eV, in r²SCAN+rVV10 (whose gaps are usually too narrow). Each atom is taken straight to a nearby place of its kind in the reversed copy, so routes on which a group turns far, and most on which layers slide, aren't tried.", "The remaining notes are on the crystal's structure and ground state.", "The crystal's relaxation moved far from the starting structure.", "The crystal's relaxation began in space group Aem2 with 4 atoms in the primitive cell, and ended within 0.03 Å of the higher symmetry of space group I4mm.", "The crystal lies 40 meV per atom above another structure of this formula, one from the Materials Project in space group Pnma.", "In r²SCAN+rVV10, a gap as narrow as this crystal's is often half the real one, or less."]}, "run_times": {"this_property": ["r²SCAN+rVV10 relaxation (2 atoms, 7×7×7 k-mesh, 4 steps): 6 s on 4 vCPUs (AMD EPYC).", "r²SCAN+rVV10 single point (2 atoms, 9×9×9 k-mesh): 5 s on 4 vCPUs (AMD EPYC).", "r²SCAN+rVV10 single point with band energies, 6 runs (2 atoms, 432 k-points): from 3 s (bands at 32 k-points) to 5 s (bands at 417 k-points) on 4 vCPUs, summing to 23 s.", "Together these used 2.3 vCPU-minutes."]}}